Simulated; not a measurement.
{"formula": "Rb2MnNp2S6", "space_group": "C2/m", "property": "electric field gradients and quadrupole couplings", "method": {"name": "r²SCAN+rVV10", "program": "dft", "known_error": "In our tests on 74 crystals, none a known magnet or with a U, 83 quadrupole couplings lay typically 10% from the measured ones, but small ones can be far off, and in four salts with nearly degenerate d orbitals Fe's Mössbauer splittings were mostly 1.6 to 3 times too large."}, "notes": ["The gradients are for atoms at rest. Vzz is the tensor's principal value of largest size. A coupling is the size of eQVzz/h, for the isotope's tabulated quadrupole moment Q (Stone, IAEA, INDC(NDS)-0833, 2021). A site's number counts its element's sites in the structure's order.", "Spin–orbit coupling is left out, which can move the gradients at and beside Np. In our tests it moved some heavy elements' by next to nothing, and Bi's in Bi₂Se₃ by over half.", "The gradients are those of the magnetic state, whose order, uneven filling of the orbitals or slight distortion can give a site a gradient or an asymmetry that the structure's symmetry forbids. Where it makes a site's atoms differ, the largest is given. An NQR line leaves out the hyperfine field of that order, which would split it.", "The remaining notes are on the crystal's structure and ground state.", "A partly filled 5f shell has several states in r²SCAN, and a calculation can end in one that is up to 0.1 eV per atom above the lowest, with another gap and another ranking of the magnetic orders.", "The ground state's moments on neptunium are the spins alone, without the orbital moments that spin–orbit coupling brings. The real moments on neptunium, and their order, may be quite different, or they may vanish.", "r²SCAN puts the filled 5f levels of neptunium too high and the empty ones too low, so the real gap may be much wider than r²SCAN's.", "With spin–orbit coupling a gap in r²SCAN+rVV10 is usually too narrow, so it needn't be nearer the real one than the gap without.", "r²SCAN+rVV10 can choose the wrong magnetic order, or give one to a crystal that really has none."], "caution": "Some of these results are doubtful; see the notes after them.", "structure": {"cell": {"a": 6.809, "b": 11.775, "c": 8.071, "beta": 105.98}, "sites": [["Rb", "4g", 0, 0.1642, 0], ["Mn", "2c", 0, 0, 0.5], ["Np", "4h", 0, 0.3337, 0.5], ["S", "4i", 0.2644, 0, 0.316], ["S", "8j", 0.2265, 0.1656, 0.6867]], "relaxed_in": "r²SCAN+rVV10", "starting_structure": "a calculated one from the Alexandria database"}, "values": {"sites": {"Rb": {"Vzz_1e21_V_per_m2": -6.25, "asymmetry": 0.07, "isotope": "87Rb", "quadrupole_coupling_size_MHz": 20.2, "highest_NQR_line_MHz": 10.1}, "Mn": {"Vzz_1e21_V_per_m2": -1.24, "asymmetry": 1.0, "isotope": "55Mn", "quadrupole_coupling_size_MHz": 9.92, "highest_NQR_line_MHz": 2.63}, "Np": {"Vzz_1e21_V_per_m2": null}, "S1": {"Vzz_1e21_V_per_m2": 2.09, "asymmetry": 0.13, "isotope": "33S", "quadrupole_coupling_size_MHz": 3.5, "highest_NQR_line_MHz": 1.76}, "S2": {"Vzz_1e21_V_per_m2": 2.06, "asymmetry": 0.09, "isotope": "33S", "quadrupole_coupling_size_MHz": 3.46, "highest_NQR_line_MHz": 1.73}}}, "ground_state": {"method": "r²SCAN+rVV10", "program": "dft", "energy_above_hull_meV_per_atom": 34, "magnetic_order": "antiferromagnetic"}, "notes_on_the_results": {"notes": ["In 10²¹ V/m², Vzz comes out as +16.1 (asymmetry 0.08) at Np. That isn't given as a value, since the f shell may be partly filled, and this calculation can't be relied on for which of its orbitals are filled.", "By Löwdin's projections, Mn's d orbitals hold 5.31 electrons, and dxy + dx²−y² − (dxz + dyz)/2 − dz² is −0.02, with z along the axis of Vzz. These counts move charge from anions to cations, so they compare only between sites with like neighbours, and to about 0.03 electron. A positive imbalance makes Vzz more positive, but uneven p orbitals, which aren't counted, often outweigh it.", "Where the asymmetry is near 1, Vzz's sign and axis say little."]}, "run_times": {"this_property": ["r²SCAN+rVV10 single point with electric field gradients (22 atoms, 72 k-points, spin-polarised): 14 min on 16 vCPUs (Intel Xeon).", "r²SCAN+rVV10 single point (22 atoms, 72 k-points, spin-polarised): 15 min on 16 vCPUs (Intel Xeon).", "Together these used 7.8 vCPU-hours."]}}